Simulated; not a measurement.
{"formula": "CsSnBrF2", "space_group": "Cm", "property": "refractive index and optical absorption", "method": {"name": "r²SCAN+rVV10 by independent particles, moved to HSE06's gap, without excitons, local fields, phonons or spin–orbit coupling", "program": "dft", "known_error": "In our tests on 54 crystals with direct gaps over 1.2 eV, it missed the refractive index measured below the gap by 3% on average, while Abbe numbers were about a quarter too high, and absorption near the edge was often only half the measured."}, "notes": ["The onsets rest on HSE06's gap, which is too narrow in such halides, and leave out excitons, which lower a real edge and so take back part of that error. In our tests on five, that gap lay from 1.5 eV under the measured edge of absorption to 0.3 above it.", "Coordinates of k are in the reciprocal axes of the conventional cell.", "The remaining notes are on the crystal's structure and ground state.", "The gap of a halide in r²SCAN+rVV10 is typically 25 to 35% too narrow, by our tests."], "caution": "Some of these results are doubtful; see the notes after them.", "structure": {"cell": {"a": 6.14, "b": 6.254, "c": 7.359, "beta": 109.44}, "sites": [["Cs", "2a", 0, 0, 0], ["Sn", "2a", 0.3686, 0, 0.554], ["Br", "2a", 0.6304, 0, 0.2972], ["F", "4b", 0.098, 0.2822, 0.7236]], "relaxed_in": "r²SCAN+rVV10", "starting_structure": "a calculated one, made by putting other elements into a structure from the Materials Project or the Crystallography Open Database and relaxing it with the learned potential PET-OMat"}, "values": {"refractive_index_at_long_wavelengths": 1.8, "electronic_permittivity": 3.25, "refractive_index_at_589_nm": 1.85, "refractive_index_at_589_nm_by_polarisation": {"at 50° from a": 1.76, "along b": 1.82, "at 30° from c": 1.96}, "birefringence_at_long_wavelengths": 0.16, "birefringence_at_589_nm": 0.191, "abbe_number": 24, "onset_of_direct_absorption_at_1_per_μm_eV": 4.9, "onset_above_band_gap_eV": 0.53, "onset_of_direct_absorption_at_10_per_μm_eV": 5.08, "direct_absorption_at_589_nm_per_μm": 0, "efficiency_of_an_ideal_solar_cell_0.5_μm_thick_by_direct_absorption_percent": 0.0}, "ground_state": {"method": "r²SCAN+rVV10", "program": "dft", "energy_above_hull_meV_per_atom": 40, "magnetic_order": "none"}, "notes_on_the_results": {"notes": ["Every transition is moved up by 0.65 eV, which makes the least direct gap 4.90 eV, as in HSE06. The band gap in HSE06 is 4.37 eV, and without phonons nothing is absorbed between the two.", "The transition across r²SCAN+rVV10's least direct gap, at the zone-boundary point k = (0, 0, 0.5), is allowed: its Kane energy 2|p|²/m is 1.99 eV, as a mean over polarisations.", "Some polarisation reaches 1 per μm at 4.90 eV, and at 5.06 eV all of them do, a spread of 0.16 eV. The first polarisation lies at 3° from c and the last nearly perpendicular to the bc plane, 79° apart.", "Up to 12 eV, the mean ε₂, smoothed by 0.1 eV, has 7 peaks, of which the lowest in energy and the most prominent are 5.2 at 5.3 eV, 4.7 at 6.1 eV, 4.4 at 7.0 eV and 2.8 at 9.1 eV.", "Spin–orbit coupling, which is left out, narrows the least direct gap by 0.06 eV, and may move the onsets by as much.", "The remaining notes are on the crystal's structure and ground state.", "The crystal's relaxation moved far from the starting structure."]}, "run_times": {"this_property": ["HSE06 single point with band energies (5 atoms, 45 k-points, bands at 7 k-points): 15 s on 16 vCPUs (Intel Xeon).", "r²SCAN+rVV10 single point with independent-particle optics (5 atoms, 147 k-points, 47 bands, k·p interpolation between the k-points): 50 s on 4 vCPUs (Intel Xeon).", "r²SCAN+rVV10 single point with independent-particle optics (5 atoms, 147 k-points, 1 k-point for the optics, 13 empty bands): 29 s on 4 vCPUs (Intel Xeon).", "Together these used 9.3 vCPU-minutes."]}}